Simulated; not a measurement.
{"material": "amorphous SiO₂/largely crystalline HfO₂ with an oxide layer of 50% Ge and 50% Li, at 3.6×10¹⁴ cations/cm²", "family": "thinner and thicker dipole layers between amorphous silica and largely crystalline hafnia", "design": {"dopant": "Li", "codopant": "Ge", "share": 50, "cations": 4}, "added_cations_1e14_per_cm2": {"Ge": 1.81, "Li": 1.81}, "method": "Learned potentials made this structure. NEP89 quenched the two films, and PET-MAD relaxed them, and then, with every mass set to 25 u, melted the middle of the stack at 5000 K, held it at 3200 K for 4.5 ps, cooled it to 1400 K in 9 ps and then to 100 K, and relaxed it. r²SCAN at 500 eV (PAW, Γ point, dipole correction) then relaxed it for up to 12 steps, towards 0.12 eV/Å. Atoms tagged 0 stayed where the potentials put them, and those tagged 2 moved as one body. The undoped stacks' and crystalline oxides' values were calculated beforehand in the DFT code, with the same PAW files. A threshold shift is the vacuum step of a blank, which is the same stack with a layer of HfO₂, less this stack's. The blank's layer has as many cations as this one. What HSE06 adds to the blank is taken from a blank with eight. No cell was tested for whether bonds still join the silica to the hafnia.", "check_against_measurements": "At this dose the method failed its check. With La, Al and Y, mean shifts from the blank were 0.165 V off, where predicting no shift gives 0.166, though the three came out in the measured order. From the stack with no layer, which wasn't the check's zero, they were 0.05 V off. The measured values were interpolated or scaled from other doses, and the other elements and quantities are unchecked at this one. No measured shift was compared for Ge. No measured shift was compared for Li.", "limits": "There is no silicon channel, gate metal or fixed charge, and the layer was put at the interface by hand. The potentials have no explicit long-range electrostatics. PET-MAD's energies favour large dipoles more than r²SCAN's do, so it probably exaggerates differences between layers. The slab's free faces can set its gap. The melt's height is fixed by an assumed volume for each oxide, which the added thickness mostly repeats.", "note": "This is one small glass. Its step scatters from glass to glass by 0.6 to 1.2 V, depending on the layer, so only the mean of many is a prediction. A state's shares are as the DFT code divides it among the atoms, and another division would give other shares.", "zero_of_the_shifts": "The blank only adds HfO₂ to HfO₂, which should shift nothing, yet its vacuum step lies 0.21 ± 0.05 V from that of the stack with no layer, for an unknown cause. So the zero of these shifts is unsure by about that much, and those from the blank were mostly more negative than the measured ones.", "threshold_shift_of_all_cells_V": {"mean": -0.476, "standard_error": 0.076, "cells": 126, "mean_from_the_stack_with_no_layer": -0.257}, "r2SCAN": {"vacuum_step_hafnia_less_silica_eV": -2.07, "slab_gap_eV": 3.564, "highest_filled_state_shares": {"O": 0.92, "Si": 0.0, "Hf": 0.07, "Li": 0.0, "Ge": 0.0}, "lowest_empty_state_shares": {"O": 0.41, "Si": 0.0, "Hf": 0.58, "Li": 0.0, "Ge": 0.0}, "threshold_shift_V": 0.607, "largest_force_left_eV_per_angstrom": 0.111, "dopants": {"Ge": {"effective_coordination_number": 4.3, "oxygen_bond_angstrom": 1.791, "share_of_its_oxygens_on_Si": 0.22, "share_of_its_oxygens_on_Hf": 0.78}, "Li": {"effective_coordination_number": 2.84, "oxygen_bond_angstrom": 1.988, "share_of_its_oxygens_on_Si": 0.17, "share_of_its_oxygens_on_Hf": 1.0}}, "Si_O_Si_bridges": 43, "oxygens_on_one_Si": 10, "O_O_bonds": 0}, "structure_from_the_learned_potentials": {"cell_angstrom": [10.5, 10.5, 27.0], "elements": "O Si O Si O O Si Si O Si O Si O O O O Si O O O O Si Si O O O Si O O O O O Si O O O O Si O O O O Si O O Si Si Si O O O Si O O Si O O O O O O Si Si O O O O O Si Si Si Si O O O O O Hf O Hf O Hf O O O O Hf O O O Hf O O O Hf Hf O O O O O Hf O O O Hf O O O O O Hf Hf Hf Hf Hf Hf O O Hf O O O O Hf Hf O Hf O O Hf O Hf O O O O Hf Hf Hf O O O O Li Ge O O O O Li Ge O", "tags": "110001111000001110101000011001101010100010010100000011001001111111111100121211121111221212211211111221221222122112122122212212122222111122121211111111111", "positions_angstrom": [[1.176, 0.04, 13.187], [6.329, 3.553, 10.593], [5.775, 4.204, 5.34], [0.482, 7.724, 5.983], [7.397, 4.171, 7.35], [2.651, 3.646, 9.784], [5.238, 10.404, 10.264], [5.88, 7.35, 12.664], [7.114, 3.592, 12.058], [7.151, 4.893, 5.903], [1.87, 5.605, 8.218], [2.647, 4.184, 8.229], [4.549, 8.046, 6.241], [10.038, 4.964, 7.215], [6.913, 2.55, 9.459], [6.512, 4.999, 9.925], [6.341, 6.568, 9.655], [0.224, 9.252, 5.439], [7.614, 7.592, 9.438], [6.677, 8.81, 7.354], [5.695, 0.603, 11.649], [1.114, 0.074, 5.891], [10.056, 5.0, 5.583], [2.691, 8.866, 8.144], [0.391, 0.531, 7.26], [9.992, 7.558, 12.189], [3.28, 3.502, 11.289], [0.072, 7.45, 7.559], [1.223, 1.496, 5.11], [10.442, 6.195, 9.775], [0.329, 1.84, 11.562], [8.544, 4.627, 5.079], [3.052, 9.905, 9.376], [0.797, 4.043, 5.103], [4.83, 3.184, 11.003], [3.434, 2.932, 5.394], [6.68, 10.057, 9.616], [5.918, 7.465, 6.872], [4.088, 4.281, 7.493], [10.306, 6.548, 5.101], [2.001, 7.008, 13.567], [8.363, 1.619, 7.445], [0.286, 5.98, 8.239], [2.669, 2.344, 12.319], [2.669, 10.062, 5.945], [7.895, 4.913, 12.568], [9.507, 0.617, 8.067], [7.537, 9.067, 8.7], [5.611, 6.534, 8.164], [2.092, 7.518, 5.931], [8.942, 9.605, 8.172], [4.738, 3.371, 6.297], [5.754, 0.838, 14.304], [9.891, 1.358, 9.405], [7.131, 2.637, 7.834], [1.788, 3.089, 7.357], [7.052, 6.221, 13.235], [5.706, 2.26, 7.067], [6.842, 6.506, 5.935], [7.761, 2.671, 15.315], [4.203, 0.616, 9.164], [0.26, 0.61, 10.512], [1.989, 5.481, 13.056], [5.679, 7.048, 11.078], [3.185, 4.913, 12.096], [4.626, 7.208, 13.599], [9.917, 9.88, 11.074], [1.7, 0.05, 9.969], [1.278, 1.635, 12.844], [10.128, 6.202, 11.35], [1.808, 2.898, 5.719], [3.081, 8.616, 6.579], [8.685, 5.47, 11.309], [2.087, 8.922, 21.917], [10.393, 0.04, 15.956], [5.587, 8.92, 21.913], [4.128, 5.94, 16.055], [0.431, 6.396, 17.626], [9.245, 10.346, 18.243], [3.838, 2.523, 21.479], [5.027, 0.262, 17.451], [3.508, 1.382, 17.819], [7.431, 5.411, 16.227], [7.142, 10.337, 16.332], [3.84, 3.992, 20.088], [7.34, 3.991, 20.097], [8.27, 3.698, 17.028], [2.096, 6.48, 21.862], [5.688, 5.314, 18.303], [0.337, 3.995, 20.101], [7.337, 2.518, 21.484], [2.069, 4.616, 14.461], [1.745, 7.434, 16.665], [9.087, 6.478, 21.869], [6.23, 1.7, 16.07], [0.294, 0.979, 17.631], [2.068, 5.059, 18.157], [10.036, 2.771, 17.063], [4.481, 2.905, 16.802], [2.091, 3.671, 21.909], [7.341, 1.266, 19.898], [3.998, 4.737, 17.474], [3.846, 6.521, 19.903], [0.33, 1.269, 19.903], [0.668, 5.232, 12.144], [5.59, 5.11, 20.385], [0.335, 9.241, 20.103], [7.34, 6.519, 19.906], [1.962, 2.233, 16.759], [3.836, 9.241, 20.096], [9.085, 3.67, 21.917], [0.886, 3.543, 15.587], [9.987, 9.408, 12.98], [3.839, 7.772, 21.49], [3.244, 7.397, 15.086], [0.337, 7.774, 21.497], [9.087, 5.111, 20.393], [2.064, 0.056, 18.258], [5.589, 1.227, 21.849], [7.338, 7.771, 21.493], [3.836, 1.266, 19.897], [7.15, 7.891, 16.017], [7.34, 9.238, 20.099], [5.589, 6.477, 21.863], [8.594, 6.396, 14.919], [0.336, 2.523, 21.487], [5.768, 8.179, 18.094], [5.588, 10.354, 20.38], [0.34, 6.522, 19.911], [9.085, 8.922, 21.921], [2.086, 10.358, 20.386], [5.585, 3.669, 21.91], [7.248, 6.694, 17.813], [4.09, 9.2, 10.475], [4.302, 8.957, 15.739], [8.951, 5.224, 18.329], [2.086, 1.231, 21.854], [9.086, 10.358, 20.387], [8.913, 9.334, 16.433], [2.09, 5.111, 20.387], [6.641, 8.766, 12.891], [9.084, 1.228, 21.86], [0.484, 2.39, 14.076], [6.919, 2.603, 17.736], [8.83, 2.095, 13.86], [5.792, 9.13, 16.595], [9.429, 8.241, 14.708], [8.374, 0.234, 13.287], [9.223, 7.595, 17.473], [10.246, 5.339, 15.982], [3.947, 7.95, 18.539], [6.616, 0.024, 13.044], [8.886, 4.726, 13.82]]}, "structure_after_r2SCAN": {"cell_angstrom": [10.5, 10.5, 27.0], "elements": "O Si O Si O O Si Si O Si O Si O O O O Si O O O O Si Si O O O Si O O O O O Si O O O O Si O O O O Si O O Si Si Si O O O Si O O Si O O O O O O Si Si O O O O O Si Si Si Si O O O O O Hf O Hf O Hf O O O O Hf O O O Hf O O O Hf Hf O O O O O Hf O O O Hf O O O O O Hf Hf Hf Hf Hf Hf O O Hf O O O O Hf Hf O Hf O O Hf O Hf O O O O Hf Hf Hf O O O O Li Ge O O O O Li Ge O", "tags": "110001111000001110101000011001101010100010010100000011001001111111111100121211121111221212211211111221221222122112122122212212122222111122121211111111111", "positions_angstrom": [[1.299, -0.107, 13.169], [6.334, 3.505, 10.565], [5.775, 4.204, 5.34], [0.482, 7.724, 5.983], [7.397, 4.171, 7.35], [2.642, 3.615, 9.762], [5.251, 10.34, 10.308], [6.006, 7.211, 12.657], [7.093, 3.494, 12.034], [7.151, 4.893, 5.903], [1.87, 5.605, 8.218], [2.647, 4.184, 8.229], [4.549, 8.046, 6.241], [10.038, 4.964, 7.215], [6.965, 2.523, 9.45], [6.498, 4.972, 9.937], [6.361, 6.546, 9.638], [0.224, 9.252, 5.439], [7.631, 7.571, 9.41], [6.677, 8.81, 7.354], [5.727, 0.466, 11.724], [1.114, 0.074, 5.891], [10.056, 5.0, 5.583], [2.691, 8.866, 8.144], [0.391, 0.531, 7.26], [9.877, 7.322, 12.293], [3.319, 3.415, 11.228], [0.072, 7.45, 7.559], [1.223, 1.496, 5.11], [10.47, 6.236, 9.78], [0.286, 1.663, 11.654], [8.544, 4.627, 5.079], [3.082, 9.879, 9.383], [0.797, 4.043, 5.103], [4.849, 3.047, 10.91], [3.434, 2.932, 5.394], [6.695, 10.031, 9.648], [5.918, 7.465, 6.872], [4.088, 4.281, 7.493], [10.306, 6.548, 5.101], [2.152, 6.964, 13.501], [8.363, 1.619, 7.445], [0.286, 5.98, 8.239], [2.7, 2.24, 12.22], [2.669, 10.062, 5.945], [7.991, 4.741, 12.507], [9.507, 0.617, 8.067], [7.537, 9.067, 8.7], [5.611, 6.534, 8.164], [2.092, 7.518, 5.931], [8.942, 9.605, 8.172], [4.738, 3.371, 6.297], [5.913, 0.644, 14.37], [9.868, 1.259, 9.466], [7.131, 2.637, 7.834], [1.788, 3.089, 7.357], [7.218, 6.1, 13.138], [5.706, 2.26, 7.067], [6.842, 6.506, 5.935], [8.004, 2.48, 15.23], [4.242, 0.581, 9.205], [0.277, 0.486, 10.526], [2.134, 5.436, 12.985], [5.732, 7.039, 11.07], [3.313, 4.825, 12.037], [4.785, 6.953, 13.61], [10.063, 9.655, 11.053], [1.748, 0.062, 9.971], [1.375, 1.489, 12.831], [10.172, 6.055, 11.34], [1.808, 2.898, 5.719], [3.081, 8.616, 6.579], [8.821, 5.174, 11.223], [2.354, 8.72, 21.874], [10.648, -0.12, 15.938], [5.854, 8.718, 21.87], [4.305, 5.707, 16.057], [0.631, 6.196, 17.605], [9.531, 10.192, 18.222], [4.104, 2.321, 21.436], [5.296, 0.037, 17.431], [3.783, 1.163, 17.786], [7.713, 5.272, 16.143], [7.41, 10.15, 16.326], [4.107, 3.79, 20.046], [7.606, 3.789, 20.054], [8.583, 3.548, 16.881], [2.362, 6.277, 21.819], [5.954, 5.12, 18.257], [0.603, 3.793, 20.058], [7.603, 2.316, 21.441], [2.254, 4.583, 14.395], [1.931, 7.239, 16.639], [9.353, 6.276, 21.826], [6.519, 1.522, 16.086], [0.572, 0.826, 17.581], [2.302, 4.862, 18.115], [10.343, 2.621, 16.996], [4.803, 2.691, 16.823], [2.357, 3.469, 21.866], [7.608, 1.064, 19.855], [4.251, 4.517, 17.479], [4.112, 6.318, 19.86], [0.596, 1.067, 19.86], [0.806, 5.162, 12.09], [5.856, 4.907, 20.342], [0.601, 9.039, 20.061], [7.607, 6.317, 19.864], [2.272, 2.089, 16.739], [4.102, 9.038, 20.054], [9.352, 3.468, 21.874], [1.203, 3.424, 15.581], [10.11, 9.244, 12.974], [4.105, 7.569, 21.447], [3.418, 7.175, 15.079], [0.604, 7.572, 21.454], [9.354, 4.908, 20.35], [2.323, -0.129, 18.215], [5.855, 1.024, 21.806], [7.604, 7.569, 21.45], [4.103, 1.063, 19.855], [7.404, 7.714, 15.969], [7.606, 9.036, 20.056], [5.855, 6.274, 21.82], [8.813, 6.264, 14.79], [0.602, 2.32, 21.444], [6.054, 7.988, 18.067], [5.855, 10.152, 20.337], [0.606, 6.319, 19.869], [9.352, 8.72, 21.878], [2.352, 10.156, 20.343], [5.851, 3.466, 21.867], [7.511, 6.501, 17.768], [4.098, 9.138, 10.477], [4.522, 8.683, 15.775], [9.217, 5.025, 18.277], [2.352, 1.028, 21.811], [9.352, 10.156, 20.344], [9.176, 9.168, 16.453], [2.357, 4.909, 20.344], [6.733, 8.625, 12.965], [9.35, 1.025, 21.817], [0.708, 2.272, 14.11], [7.31, 2.433, 17.691], [9.076, 1.979, 13.753], [6.053, 8.93, 16.556], [9.693, 8.102, 14.736], [8.508, 0.059, 13.246], [9.46, 7.442, 17.52], [10.456, 5.164, 15.914], [4.218, 7.752, 18.478], [6.73, -0.121, 13.059], [8.998, 4.536, 13.741]]}, "run_times": ["melt and quench of 2 cells with the learned potential PET-MAD, 64 runs (153 atoms): 1,897 to 5,195 s each on 4 vCPUs (AMD EPYC, Intel Xeon).", "r²SCAN relaxation, 127 runs (153 atoms): 91 to 842 s each on 16 vCPUs (AMD EPYC, Intel Xeon).", "HSE06 single point, 4 runs (153 atoms): 380 to 517 s each on 16 vCPUs (AMD EPYC)."]}